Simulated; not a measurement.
{"material": "amorphous Ta₇₁Y₂₉ oxide", "nominal_atomic_percent": {"O": 68.85, "Ta": 22.12, "Y": 9.03}, "how_its_cells_were_made": "The learned potential PET-MAD-S 1.6 cooled 6 melts of about 100 atoms (starting temperature 4300 to 4500 K) at 95 to 98 K/ps, with its pressure corrected to DFT's, to 45% of their starting temperature, and then to 300 K in a few ps. VASP, in r²SCAN+rVV10 without spin, then relaxed each glass's atoms and volume at 0 K. Springs kept the hot anions from pairing. So fast a quench leaves more disorder than a real glass has, and the composition may really crystallise or unmix.", "cell": "Number 1 of 6. One cell's values scatter about the glass's.", "atoms_in_the_cell": {"O": 71, "Ta": 23, "Y": 9}, "structure": {"method": "A learned potential's quench, last relaxed in r²SCAN+rVV10 by our DFT code.", "cubic_cell_side_angstrom": 11.176, "positions_angstrom": {"O": [[2.74, 9.68, 4.45], [6.61, 9.31, 2.86], [8.49, 7.61, 2.38], [1.75, 8.87, 1.76], [6.32, 6.81, 7.52], [10.89, 6.24, 5.3], [9.44, 10.34, 9.22], [9.01, 1.98, 1.47], [4.4, 8.26, 1.92], [3.84, 4.02, 9.15], [7.57, 7.8, 5.08], [0.34, 4.06, 10.3], [10.15, 1.73, 8.22], [11.06, 9.76, 4.96], [5.77, 1.93, 6.29], [8.45, 10.29, 0.93], [2.54, 6.14, 2.33], [7.15, 6.85, 10.39], [8.57, 2.62, 10.24], [3.02, 2.28, 0.07], [8.6, 10.71, 4.09], [0.49, 2.52, 1.38], [1.11, 6.81, 0.19], [10.6, 3.76, 6.38], [4.75, 4.49, 6.54], [8.96, 6.07, 6.91], [4.02, 2.94, 4.13], [0.44, 6.57, 8.65], [10.13, 1.54, 5.09], [8.15, 5.5, 4.09], [10.83, 1.2, 10.57], [6.27, 2.8, 0.56], [1.63, 4.11, 3.46], [4.7, 7.7, 4.89], [1.88, 0.58, 9.53], [2.61, 5.9, 4.83], [7.0, 0.62, 9.8], [1.04, 0.32, 2.85], [0.26, 9.96, 10.98], [2.77, 8.46, 10.48], [4.84, 0.02, 3.44], [4.36, 4.22, 1.81], [3.58, 6.83, 8.33], [6.29, 0.45, 1.42], [7.2, 5.56, 1.77], [9.29, 5.21, 9.39], [8.59, 7.87, 8.45], [4.2, 6.25, 11.12], [9.9, 7.53, 10.94], [10.84, 6.62, 2.31], [1.49, 2.01, 5.33], [0.15, 0.12, 7.02], [6.1, 9.77, 6.16], [7.74, 3.75, 6.11], [2.0, 8.02, 6.73], [10.5, 9.29, 2.42], [3.58, 11.15, 1.22], [5.54, 9.76, 11.01], [4.58, 1.17, 9.01], [9.07, 9.28, 6.54], [9.67, 4.7, 0.84], [10.28, 4.49, 3.6], [3.89, 9.78, 8.4], [6.4, 4.69, 9.02], [1.28, 7.75, 3.97], [5.34, 5.15, 4.17], [1.75, 2.71, 8.03], [8.13, 0.55, 6.58], [6.66, 9.5, 8.58], [6.52, 2.38, 3.75], [0.81, 9.32, 8.52]], "Ta": [[9.31, 4.89, 5.55], [7.79, 6.16, 8.77], [0.07, 8.44, 0.82], [10.3, 2.88, 0.15], [0.44, 2.19, 6.8], [0.77, 5.84, 3.7], [5.41, 10.6, 9.37], [3.05, 2.18, 9.41], [11.05, 11.12, 9.05], [5.96, 3.41, 5.21], [9.02, 5.69, 2.35], [2.92, 7.83, 5.11], [7.25, 8.48, 6.74], [10.94, 5.85, 10.17], [2.57, 8.51, 8.63], [7.55, 1.48, 0.36], [1.11, 9.75, 3.53], [3.06, 7.3, 0.88], [9.71, 11.02, 5.79], [4.73, 5.33, 8.13], [3.61, 4.64, 3.48], [8.5, 9.51, 2.6], [5.0, 10.15, 1.88]], "Y": [[0.27, 2.36, 3.55], [4.76, 2.02, 2.13], [6.35, 7.05, 3.53], [1.53, 0.63, 0.63], [6.45, 0.29, 4.92], [5.91, 4.95, 0.19], [8.01, 2.07, 8.11], [10.74, 7.8, 6.99], [8.05, 8.97, 10.28]]}}, "density": {"method": "The volume that VASP's r²SCAN+rVV10 gave after the learned potential's quench.", "known_error": "It was 4% from the measured density (root mean square) in 45 oxide glasses and dense films.", "g_per_cm3": 7.25}, "thermal_conductivity": {"method": "Calculated by the harmonic theory of Allen and Feldman, in r²SCAN+rVV10 without spin, by our plane-wave PAW DFT code. That relaxed the cell's atoms again at its volume, to 0.003 eV/Å, and found its force constants by perturbation theory, at 500 eV and Γ. They were interpolated to 4×4×4 wavevectors, with the long-ranged forces of the Born charges. A mode's diffusivity sums its couplings to the others by the heat flux, and we gave that sum's delta function a Gaussian's standard deviation of 1 meV, which is four spacings of the lower half of the modes. The modes have Bose–Einstein statistics, and the structure is frozen at every temperature. Anharmonicity, the long free paths of sound waves, any electrons' heat and a film's interfaces are left out.", "known_error": "It usually reads low, and it failed its check on films. For about 55 bulk oxide glasses at room temperature, it gave a median 0.8 of the measured value, and 0.65 to 1.1 for eight in ten. About a quarter of those were measured as diffusivities, which we multiplied by our own heat capacities. For 19 oxide and nitride films the median was 0.8 too, but that range was 0.5 to 1.6, and it predicted the changes between one laboratory's films no better than assuming none. In–Zn and In–Ga–Zn oxides read 0.45 to 0.75, and no oxide of Hf or Zr could be checked. Other temperatures are nearly unchecked, and the cold values can be much lower still, as Si₃N₄'s was at 100 K.", "at_300_k_w_per_m_k": 0.752, "along_x_y_and_z_at_300_k_w_per_m_k": [0.809, 0.761, 0.687], "by_temperature_w_per_m_k": {"100 K": 0.391, "150 K": 0.531, "200 K": 0.63, "250 K": 0.701, "300 K": 0.752, "400 K": 0.818, "500 K": 0.856, "600 K": 0.879}}, "dielectric_response": {"method": "Perturbation theory in r²SCAN+rVV10 by our DFT code, on a shifted 2×2×2 mesh, with the ions' part from the harmonic modes at Γ. One soft mode can dominate that part in a cell.", "known_error": "These weren't themselves checked against measurements. In 356 oxide cells both constants were a median 2% above those of a method in VASP, whose static constant erred by about 25% against measured oxides. That one was 1.6 to 1.8 times too high for five of nine films with much La or Zr, and only 0.4 to 0.6 of the four highest measured constants, those of Nb₂O₅, SrTa₂O₆, LaLuO₃ and a bismuth borate.", "electronic_dielectric_constant": 4.19, "static_dielectric_constant": 19.7, "mean_born_charges_e": {"O": -2.42, "Ta": 5.86, "Y": 4.07}}, "run_times": ["r²SCAN+rVV10 relaxation, perturbation theory with a field and Allen–Feldman sums in our DFT code (103 atoms): 730 s on 16 vCPUs (AMD EPYC)."]}